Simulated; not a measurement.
{"formula": "Y6SbAs2P3", "space_group": "C2/m", "property": "relaxed structure and formation energy", "method": {"name": "r²SCAN", "program": "dft", "known_error": "On compounds other than oxides and halides in our tests, it missed measured formation enthalpies by 0.06 eV per atom and volumes by 1.6% on average. Its competing phases and elements may have used any of our builds. Put on one zero, their energies agreed within 0.13 meV per atom in nine of ten, but about one magnetic run in fifty ended in another state."}, "notes": ["A learned potential took the relaxation's first steps, and DFT finished it. No distortion of lower symmetry was looked for, except any that an order of spins or orbitals brings, so the crystal may be unstable against one.", "The values with spin–orbit coupling rest on a further run, with no atom moved. All the others leave it out.", "The hull is built from a list of measured and predicted phases of these elements, in the same method. Most of those were relaxed by a learned potential and then loosely by DFT, which in a few left the potential's cell as it was.", "In our tests the cohesive energies of 22 transition metals missed by 0.4 eV per atom on average, and a compound carries its elements' errors in proportion.", "The states at the Fermi level are averaged over about 0.1 eV.", "A label such as Y1 counts that element's sites, in the structure's order.", "Our list of phases has no other structure of this formula, so none was compared."], "values": {"formation_energy_eV_per_atom": -1.747, "energy_above_hull_meV_per_atom": 28, "cohesive_energy_eV_per_atom": 5.34, "band_gap_eV": 0.0, "states_at_fermi_level_per_eV_per_atom": 0.09, "unenhanced_sommerfeld_coefficient_mJ_per_K2_per_mol_of_atoms": 0.22, "density_g_per_cm3": 5.05, "volume_Å3_per_atom": 24.62, "magnetic_order": "none", "formation_energy_with_spin_orbit_eV_per_atom": -1.748, "band_gap_with_spin_orbit_eV": 0.0, "states_at_fermi_level_with_spin_orbit_per_eV_per_atom": 0.1, "dimensions_of_bonding": 3, "is_polar": false, "nearest_neighbours_Å": {"Y–P": 2.81, "Y–As": 2.91, "Y–Sb": 3.01}, "neighbours": {"Y1": "3 P (2 at 2.88 and 1 at 2.91 Å) and 3 As (1 at 2.91 and 2 at 2.92 Å) [YP₃As₃ octahedron]", "Y2": "3 P (1 at 2.81 and 2 at 2.90 Å), 2 As at 2.93 Å and 1 Sb at 3.02 Å", "Y3": "3 P (2 at 2.81 and 1 at 2.89 Å), 1 As at 2.94 Å and 2 Sb at 3.01 Å [YP₃As, with angles of 91, 92, 94 and 175°]", "Sb": "6 Y (4 at 3.01 and 2 at 3.02 Å) [octahedron, angles 86 to 94°]", "As": "6 Y at 2.91 to 2.94 Å", "P1": "6 Y (4 at 2.81 and 2 at 2.91 Å)", "P2": "6 Y at 2.81 to 2.90 Å"}, "shortest_distances_of_other_pairs_Å": {"Y–Y": 3.85}, "lowest_mixture_of_other_formulas": [{"formula": "YP", "space_group": "Fm-3m", "share_of_atoms": 0.5, "formation_energy_eV_per_atom": -1.872, "structure_is_from": "the Materials Project"}, {"formula": "YAs", "space_group": "Fm-3m", "share_of_atoms": 0.333, "formation_energy_eV_per_atom": -1.816, "structure_is_from": "the Materials Project"}, {"formula": "YSb", "space_group": "Fm-3m", "share_of_atoms": 0.167, "formation_energy_eV_per_atom": -1.399, "structure_is_from": "the Materials Project"}], "energy_above_that_mixture_meV_per_atom": 28}, "structure": {"cell": {"a": 17.949, "b": 4.101, "c": 8.253, "beta": 103.42}, "sites": [["Y", "4i", 0.1666, 0, 0.5865], ["Y", "4i", 0.1729, 0, 0.0834], ["Y", "4i", 0.4989, 0, 0.266], ["Sb", "2a", 0, 0, 0], ["As", "4i", 0.333, 0, 0.6656], ["P", "2c", 0, 0, 0.5], ["P", "4i", 0.3338, 0, 0.1681]], "relaxed_in": "r²SCAN", "before_relaxation": {"source": "a calculated one from the Alexandria database", "space_group": "C2/m", "cell": {"a": 17.953, "b": 4.098, "c": 8.259, "beta": 103.51}, "sites": [["Y", "4i", 0.1663, 0, 0.587], ["Y", "4i", 0.1734, 0, 0.0827], ["Y", "4i", 0.4986, 0, 0.267], ["Sb", "2a", 0, 0, 0], ["As", "4i", 0.3331, 0, 0.666], ["P", "2c", 0, 0, 0.5], ["P", "4i", 0.334, 0, 0.168]]}}, "notes_on_the_results": {"notes": ["Through its 3 As and 3 P, Y1 shares edges with 12 Y, and corners with 6 Y (Y–P/As–Y 178 to 180°). Through its 2 As and 3 P, Y2 shares edges with 8 Y, and corners with 9 Y (Y–P/As–Y 94 to 178°). Through its 1 As and 3 P, Y3 shares edges with 5 Y, and corners with 10 Y (Y–P/As–Y 94 to 180°). That count leaves out Sb.", "The formation energy is relative to hcp Y (ferromagnetic in r²SCAN, unlike the real metal; the moments lower that metal by about 40 meV per Y atom), rhombohedral Sb, black As (not its usual form) and black P (measured enthalpies usually start from red P or else from white P, which lies higher).", "No lower state came from starting with parallel spins.", "It has no gap, as the valence and conduction bands overlap, by at least 0.58 eV.", "With spin–orbit coupling it has no gap, as the valence and conduction bands overlap by at least 0.42 eV. Without it there is none, as they overlap by at least 0.58 eV. The two overlaps come from different k-points, so a change in them needn't all be the coupling's."]}, "run_times": {"relaxation_and_ground_state": ["The learned potential PET-MAD, first guess at the structure, which DFT may not use (12 atoms): 12 s on 4 vCPUs (AMD EPYC).", "r²SCAN single point, 2 runs (12 atoms): 14 s (36 k-points, spin-polarised) and 17 s (135 k-points, light settings) on 4 vCPUs (AMD EPYC).", "r²SCAN single point, 3 runs (12 atoms): from 9 s (288 k-points) to 10 s (135 k-points, spin-polarised, light settings) on 16 vCPUs (AMD EPYC), summing to 29 s.", "r²SCAN relaxation (12 atoms, 135 k-points, 4 steps): 13 s on 16 vCPUs (AMD EPYC).", "r²SCAN single point with band energies, 2 runs (12 atoms, 160 k-points): 9 s (bands at 27 k-points) and 13 s (bands at 225 k-points) on 16 vCPUs (AMD EPYC).", "r²SCAN single point with density of states (12 atoms, 80 k-points, 640-point k-mesh for the density of states): 16 s on 16 vCPUs (AMD EPYC).", "r²SCAN+SOC single point with density of states (12 atoms, 80 k-points, 640-point k-mesh for the density of states): 56 s on 16 vCPUs (AMD EPYC).", "r²SCAN+SOC single point with band energies (12 atoms, 80 k-points, bands at 11 k-points): 19 s on 16 vCPUs (AMD EPYC).", "Together these used 44 vCPU-minutes."]}}